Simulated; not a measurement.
{"formula": "CoCrTe4", "space_group": "P2/m", "property": "Bader charges", "method": {"name": "r²SCAN+rVV10, with Bader's analysis of the density", "program": "our DFT code", "known_error": "In our tests on over 100 crystals, our DFT code's and VASP's mean charges of an element differed by 0.01 e in the median, and by about 0.3 e at most, in perchlorates, where our DFT code's match a calculation with all the electrons."}, "notes": ["Sites are numbered by element in the order of the structure's list, and are given only where an element's atoms differ by 0.05 e or more.", "A Bader charge is not an oxidation state: in a salt it's usually smaller, and in an alloy it also counts how the atoms share the space.", "Our own script averages the atoms' charges, and gives any maximum of the density on a bond between two like atoms of a non-metal or metalloid to those atoms.", "Electrons between the atoms, as in an electride, count as an atom's unless the density has a maximum there.", "The values leave out spin–orbit coupling.", "The remaining notes are on the crystal's structure and ground state.", "r²SCAN+rVV10 can give a metal moments that are too large, or that the real one lacks, and can choose the wrong order."], "values": {"mean_charges_e": {"Co": 0.15, "Cr": 0.9, "Te": -0.26}, "charges_of_unlike_sites_e": {"Te1": -0.35, "Te2": -0.17}, "mean_basin_volumes_Å3": {"Co": 12.1, "Cr": 12.0, "Te": 30.4}}, "structure": {"cell": {"a": 5.787, "b": 3.796, "c": 6.627, "beta": 89.29}, "sites": [["Co", "1a", 0, 0, 0], ["Cr", "1f", 0, 0.5, 0.5], ["Te", "2m", 0.2561, 0, 0.6784], ["Te", "2n", 0.237, 0.5, 0.1494]], "relaxed_in": "r²SCAN+rVV10", "starting_structure": "a calculated one from the Alexandria database"}, "ground_state": {"method": "r²SCAN+rVV10", "program": "our DFT code", "energy_above_hull_meV_per_atom": 54, "magnetic_order": "antiferromagnetic"}, "run_times": {"this_property": ["Our DFT code, r²SCAN+rVV10 single point with Bader charges (12 atoms, 324 k-points, spin-polarised): 51 s on 16 vCPUs (AMD EPYC)."]}}